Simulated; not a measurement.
{"formula": "Nb6Mo5Ir", "space_group": "Immm", "property": "orbital make-up of the electronic states", "method": {"name": "r²SCAN, with Löwdin's projections of the states", "program": "our DFT code", "known_error": "In our tests on 61 crystals, our DFT code and VASP agreed within 0.05 eV on a centre and 1 point on a share nine times in ten, but another choice of orbitals often changes a share by 10 to 60% of itself, and typically moves a centre by 0.1 eV, or by 0.3 for an early metal's d and 0.7 for a metal's p."}, "notes": ["Our DFT code projects the states on free atoms' orbitals, made orthogonal by Löwdin's method, and our own script averages over energy, so counts and shares are approximate.", "A shell's centre is the mean energy of the middle 80% of its filled states, over all its element's atoms, and its marks are the means around their 10% and 90% points. Its count includes its share of the bonds, so a formally empty shell has one too.", "Energies are from the Fermi level, and states are counted down to −12 eV, or −17 for Nb 4d and Mo 4d. A shell may have gaps between its marks, so its centre is a mean and needn't be a level. Weight in a distant band can pull a mark far out, and the centre too.", "Densities of states are of both spins, and are converged to about 5%, except beside narrow peaks and in dips. Those at the Fermi level are averaged over about 0.1 eV, so beside a steep edge they take in its tail.", "The rest of the states lies in shells that aren't named, such as most elements' outer s, or in no orbital, as between the atoms. Most metals' empty p shells aren't projected on, so their neighbours' counts and shares take in part of that weight.", "These states are calculated without spin–orbit coupling, which would split Ir 5d."], "structure": {"cell": {"a": 4.54, "b": 6.418, "c": 13.639}, "sites": [["Nb", "4g", 0, 0.247, 0], ["Nb", "8l", 0, 0.2514, 0.3326], ["Mo", "2b", 0, 0.5, 0.5], ["Mo", "4i", 0, 0, 0.1669], ["Mo", "4j", 0.5, 0, 0.3359], ["Ir", "2c", 0.5, 0.5, 0]], "relaxed_in": "r²SCAN", "starting_structure": "a calculated one from the Alexandria database"}, "values": {"filled_shells": {"Nb 4d": {"electrons_per_atom": 4.1, "centre_eV": -2.41, "lower_mark_eV": -4.3, "upper_mark_eV": -0.8}, "Mo 4d": {"electrons_per_atom": 5.3, "centre_eV": -2.15, "lower_mark_eV": -4.0, "upper_mark_eV": -0.7}, "Ir 5d": {"electrons_per_atom": 7.8, "centre_eV": -3.68, "lower_mark_eV": -4.7, "upper_mark_eV": -1.5}}, "states_at_the_fermi_level_per_eV_per_atom": 0.53, "mean_states_per_eV_per_atom_in_ranges_from_the_fermi_level": {"−1.5 to 0 eV": 1.07, "−0.3 to 0 eV": 0.57, "0 to 0.3 eV": 0.48, "0 to 1.5 eV": 0.62}, "shares_at_the_fermi_level_percent": {"Mo 4d": 47, "Nb 4d": 31, "Ir 5d": 6, "the rest": 16}, "states_at_the_fermi_level_per_eV_per_atom_of_its_element": {"Nb 4d": 0.33, "Mo 4d": 0.6, "Ir 5d": 0.37}}, "ground_state": {"method": "r²SCAN", "program": "our DFT code", "energy_above_hull_meV_per_atom": 0, "magnetic_order": "none"}, "notes_on_the_results": {"notes": ["Within 1.5 eV of the Fermi level the density of states, per eV and atom and averaged over about 0.1 eV, is highest (1.58) at −1.05 eV. Within 1.5 eV of the Fermi level it is lowest (0.38) at +0.35 eV."]}, "run_times": {"this_property": ["Our DFT code, r²SCAN single point with density of states (12 atoms, 8×8×8 k-mesh, 15×15×15 k-mesh for the density of states): 55 s on 16 vCPUs (AMD EPYC)."]}}